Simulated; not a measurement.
{"formula": "MgSnN2", "space_group": "Pna2_1", "property": "relaxed structure and formation energy", "method": {"name": "r²SCAN", "program": "dft", "known_error": "On compounds other than oxides and halides in our tests, it missed measured formation enthalpies by 0.06 eV per atom and volumes by 1.6% on average. Its competing phases and elements may have used one too. Put on one zero, their energies agreed within 0.13 meV per atom in nine of ten, but about one magnetic run in fifty ended in another state."}, "notes": ["A learned potential took the relaxation's first steps, and DFT finished it. No distortion of lower symmetry was looked for, except any that an order of spins or orbitals brings, so the crystal may be unstable against one.", "The values with spin–orbit coupling rest on a further run, with no atom moved. All the others leave it out.", "The hull is built from a list of measured and predicted phases of these elements, in the same method. Most of those were relaxed by a learned potential and then loosely by DFT, which in a few left the potential's cell as it was.", "A label such as N1 counts that element's sites, in the structure's order.", "The formation energy is relative to hcp Mg, grey Sn and N₂ molecules.", "Our list of phases has no other structure of this formula, so none was compared.", "The relaxed crystal is itself among the listed phases, one from the Materials Project.", "The gap in r²SCAN is typically 20 to 30% too narrow, by our tests."], "values": {"formation_energy_eV_per_atom": -0.501, "energy_above_hull_meV_per_atom": 0, "cohesive_energy_eV_per_atom": 4.14, "band_gap_eV": 1.58, "gap_is_direct": true, "least_direct_gap_eV": 1.58, "density_g_per_cm3": 5.1, "volume_Å3_per_atom": 13.92, "magnetic_order": "none", "formation_energy_with_spin_orbit_eV_per_atom": -0.497, "band_gap_with_spin_orbit_eV": 1.58, "least_direct_gap_with_spin_orbit_eV": 1.58, "dimensions_of_bonding": 3, "is_polar": true, "nearest_neighbours_Å": {"Sn–N": 2.06, "Mg–N": 2.09}, "neighbours": {"Mg": "4 N (1 at 2.09, 2 at 2.10 and 1 at 2.11 Å) [MgN₄ tetrahedron]", "Sn": "4 N (2 at 2.06, 1 at 2.07 and 1 at 2.08 Å) [SnN₄ tetrahedron]", "N1": "2 Sn at 2.06 and 2.08 Å and 2 Mg at 2.09 and 2.10 Å", "N2": "2 Sn at 2.06 and 2.07 Å and 2 Mg at 2.10 and 2.11 Å"}, "shortest_distances_of_other_pairs_Å": {"Mg–Sn": 3.36, "Mg–Mg": 3.38, "Sn–Sn": 3.39}, "lowest_mixture_of_other_formulas": [{"formula": "Mg3N2", "space_group": "Ia-3", "share_of_atoms": 0.417, "formation_energy_eV_per_atom": -0.922, "structure_is_from": "the Materials Project"}, {"formula": "N2", "space_group": "Pa-3", "share_of_atoms": 0.333, "formation_energy_eV_per_atom": -0.016, "structure_is_from": "the Materials Project"}, {"formula": "Sn", "share_of_atoms": 0.25}], "energy_above_that_mixture_meV_per_atom": -111}, "measured": ["Measured on MgSnN2 (alloy, Fm-3m): band gap 2.3 eV."], "structure": {"cell": {"a": 5.913, "b": 6.878, "c": 5.477}, "sites": [["Mg", "4a", 0.0831, 0.1246, 0], ["Sn", "4a", 0.0834, 0.6257, 0.0029], ["N", "4a", 0.0788, 0.6221, 0.382], ["N", "4a", 0.0852, 0.1276, 0.3843]], "relaxed_in": "r²SCAN", "before_relaxation": {"source": "a calculated one from the Materials Project", "space_group": "Pna2_1", "cell": {"a": 5.915, "b": 6.884, "c": 5.48}, "sites": [["Mg", "4a", 0.0832, 0.1246, 0], ["Sn", "4a", 0.0836, 0.6257, 0.003], ["N", "4a", 0.0788, 0.6222, 0.3824], ["N", "4a", 0.085, 0.1276, 0.3844]]}}, "notes_on_the_results": {"notes": ["Through its 4 N, Mg shares corners with 4 Mg (Mg–N–Mg 107 to 109°) and 8 Sn. Through its 4 N, Sn shares corners with 8 Mg and 4 Sn (Sn–N–Sn 110 to 111°).", "No moments survive from a start with parallel spins.", "The band gap is direct, at Γ."]}, "run_times": {"relaxation_and_ground_state": ["The learned potential PET-MAD, first guess at the structure, which DFT may not use (16 atoms): 12 s on 4 vCPUs (AMD EPYC).", "r²SCAN single point, 3 runs (16 atoms): from 9 s (36 k-points) to 19 s (48 k-points, spin-polarised) on 4 vCPUs (Intel Xeon), summing to 45 s.", "r²SCAN relaxation (16 atoms, 48 k-points, 5 steps): 4 s on one H100 GPU.", "r²SCAN single point with band energies, 2 runs (16 atoms, 48 k-points): 16 s (bands at 4 k-points) and 31 s (bands at 72 k-points) on 4 vCPUs (Intel Xeon).", "r²SCAN+SOC single point with band energies (16 atoms, 36 k-points, bands at 11 k-points): 39 s on 4 vCPUs (Intel Xeon 6975P-C).", "Together these used 9.5 vCPU-minutes and 4 s of an H100."]}}